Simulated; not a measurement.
{"formula": "LaMg5Zn2", "space_group": "Immm", "property": "electric field gradients and quadrupole couplings", "method": {"name": "r²SCAN", "program": "dft", "known_error": "In our tests on 74 crystals, 83 quadrupole couplings of various elements lay typically 10% from the measured ones, and within 25% four times in five, though small ones can be far off."}, "notes": ["The gradients are for atoms at rest. Vzz is the tensor's principal value of largest size. A coupling is the size of eQVzz/h, for the isotope's tabulated quadrupole moment Q (Stone, IAEA, INDC(NDS)-0833, 2021). A site's number counts its element's sites in the structure's order."], "caution": "Some of these results are doubtful; see the notes after them.", "values": {"sites": {"La": {"Vzz_1e21_V_per_m2": 8.51, "asymmetry": 0.33, "Vzz_axis": "along b", "isotope": "139La", "quadrupole_coupling_size_MHz": 42.4, "highest_NQR_line_MHz": 8.98}, "Mg1": {"Vzz_1e21_V_per_m2": -1.17, "asymmetry": 0.1, "isotope": "25Mg", "quadrupole_coupling_size_MHz": 5.64, "highest_NQR_line_MHz": 1.69}, "Mg2": {"Vzz_1e21_V_per_m2": -0.87, "asymmetry": 0.29, "isotope": "25Mg", "quadrupole_coupling_size_MHz": 4.2, "highest_NQR_line_MHz": 1.24}, "Zn": {"Vzz_1e21_V_per_m2": 1.87, "asymmetry": 0.39, "isotope": "67Zn", "quadrupole_coupling_size_MHz": 5.51, "highest_NQR_line_MHz": 1.61}}}, "structure": {"cell": {"a": 4.146, "b": 8.293, "c": 10.621}, "sites": [["La", "2a", 0, 0, 0], ["Mg", "2d", 0.5, 0, 0.5], ["Mg", "8l", 0, 0.1891, 0.3466], ["Zn", "4j", 0.5, 0, 0.2356]], "relaxed_in": "r²SCAN", "starting_structure": "a calculated one from the Alexandria database"}, "ground_state": {"method": "r²SCAN", "program": "dft", "energy_above_hull_meV_per_atom": 7, "magnetic_order": "none"}, "notes_on_the_results": {"notes": ["At Mg1, Mg2 and Zn, a coarser mesh of k-points may change the gradient by up to a quarter, or by 0.04 × 10²¹ V/m² where it is small."]}, "run_times": {"this_property": ["r²SCAN single point with electric field gradients, 2 runs (8 atoms): 10 s (1,080 k-points) and 16 s (2,304 k-points) on 16 vCPUs (AMD EPYC)."]}}